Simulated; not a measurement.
{"formula": "Y2AgZn3", "space_group": "Fmmm", "property": "relaxed structure and formation energy", "method": {"name": "r²SCAN", "program": "dft", "known_error": "On alloys and other crystals with few anions or none in our tests, it missed measured formation enthalpies by 0.05 eV per atom and volumes by 1.5% on average. Its competing phases and elements may have used any of our builds. Put on one zero, their energies agreed within 0.13 meV per atom in nine of ten, but about one magnetic run in fifty ended in another state."}, "notes": ["A learned potential took the relaxation's first steps, and DFT finished it. No distortion of lower symmetry was looked for, except any that an order of spins or orbitals brings, so the crystal may be unstable against one.", "The hull is built from a list of measured and predicted phases of these elements, in the same method. Most of those were relaxed by a learned potential and then loosely by DFT, which in a few left the potential's cell as it was.", "In our tests the cohesive energies of 22 transition metals missed by 0.4 eV per atom on average, and a compound carries its elements' errors in proportion.", "The states at the Fermi level are averaged over about 0.1 eV.", "A label such as Y1 counts that element's sites, in the structure's order.", "The formation energy is relative to hcp Y (ferromagnetic in r²SCAN, unlike the real metal; the moments lower that metal by about 40 meV per Y atom), fcc Ag and hcp Zn.", "Our list of phases has no other structure of this formula, so none was compared."], "structure": {"cell": {"a": 7.04, "b": 8.954, "c": 15.604}, "sites": [["Y", "8f", 0.25, 0.25, 0.25], ["Y", "8g", 0.2472, 0, 0], ["Ag", "8i", 0, 0, 0.1672], ["Zn", "8i", 0, 0, 0.3368], ["Zn", "16m", 0, 0.2452, 0.4185]], "relaxed_in": "r²SCAN", "before_relaxation": {"source": "a calculated one from the Alexandria database", "space_group": "Fmmm", "cell": {"a": 7.013, "b": 9.056, "c": 15.803}, "sites": [["Y", "8f", 0.25, 0.25, 0.25], ["Y", "8g", 0.2473, 0, 0], ["Ag", "8i", 0, 0, 0.1673], ["Zn", "8i", 0, 0, 0.3366], ["Zn", "16m", 0, 0.2457, 0.4184]]}}, "values": {"formation_energy_eV_per_atom": -0.391, "energy_above_hull_meV_per_atom": 27, "cohesive_energy_eV_per_atom": 2.98, "band_gap_eV": 0.0, "states_at_fermi_level_per_eV_per_atom": 0.64, "unenhanced_sommerfeld_coefficient_mJ_per_K2_per_mol_of_atoms": 1.5, "density_g_per_cm3": 6.51, "volume_Å3_per_atom": 20.49, "magnetic_order": "none", "dimensions_of_bonding": 3, "is_polar": false, "nearest_neighbours_Å": {"Zn–Zn": 2.54, "Ag–Zn": 2.64, "Y–Zn": 3.1, "Y–Ag": 3.13}, "neighbours": {"Y1": "4 Ag at 3.13 Å, 8 Zn (4 at 3.15 and 4 at 3.16 Å) and 2 Y at 3.52 Å", "Y2": "10 Zn (4 at 3.10, 2 at 3.11 and 4 at 3.14 Å), 2 Ag at 3.14 Å and 2 Y at 3.48 and 3.56 Å", "Ag": "3 Zn (2 at 2.64 and 1 at 2.65 Å) and 6 Y (4 at 3.13 and 2 at 3.14 Å)", "Zn1": "2 Zn at 2.54 Å, 1 Ag at 2.65 Å and 6 Y (2 at 3.11 and 4 at 3.15 Å)", "Zn2": "2 Zn at 2.54 Å, 1 Ag at 2.64 Å and 6 Y (2 at 3.10, 2 at 3.14 and 2 at 3.16 Å)"}, "lowest_mixture_of_other_formulas": [{"formula": "YZn2", "space_group": "Imma", "share_of_atoms": 0.75, "formation_energy_eV_per_atom": -0.453, "structure_is_by_analogy": true}, {"formula": "YAg2", "space_group": "I4/mmm", "share_of_atoms": 0.25, "formation_energy_eV_per_atom": -0.315, "structure_is_from": "the Materials Project"}], "energy_above_that_mixture_meV_per_atom": 27}, "notes_on_the_results": {"notes": ["No lower state came from starting with parallel or opposed spins."]}, "run_times": {"relaxation_and_ground_state": ["The learned potential PET-MAD, first guess at the structure, which DFT may not use (12 atoms): 12 s on 4 vCPUs (AMD EPYC).", "r²SCAN single point, 6 runs (12 atoms): from 14 s (144 k-points, light settings) to 25 s (144 k-points, spin-polarised, light settings) on 4 vCPUs (AMD EPYC), summing to 2.0 min.", "r²SCAN single point, 5 runs: from 11 s (12 atoms, 384 k-points) to 27 s (24 atoms, 72 k-points, spin-polarised, light settings) on 16 vCPUs (AMD EPYC), summing to 86 s.", "r²SCAN relaxation, 2 runs (12 atoms, 4 steps): 16 s (189 k-points) and 20 s (384 k-points) on 16 vCPUs (AMD EPYC).", "r²SCAN single point with band energies (12 atoms, 189 k-points, bands at 177 k-points): 13 s on 16 vCPUs (AMD EPYC).", "Together these used 45 vCPU-minutes."]}}